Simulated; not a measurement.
{"formula": "Ti2Cu4Zn3", "space_group": "P-3m1", "property": "relaxed structure and formation energy", "method": {"name": "r²SCAN", "program": "dft", "known_error": "On alloys and other crystals with few anions or none in our tests, it missed measured formation enthalpies by 0.05 eV per atom and volumes by 1.5% on average. Its competing phases and elements may have used any of our builds. Put on one zero, their energies agreed within 0.13 meV per atom in nine of ten, but about one magnetic run in fifty ended in another state."}, "notes": ["A learned potential took the relaxation's first steps, and DFT finished it. No distortion of lower symmetry was looked for, except any that an order of spins or orbitals brings, so the crystal may be unstable against one.", "The hull is built from a list of measured and predicted phases of these elements, in the same method. Most of those were relaxed by a learned potential and then loosely by DFT, which in a few left the potential's cell as it was.", "In our tests the cohesive energies of 22 transition metals missed by 0.4 eV per atom on average, and a compound carries its elements' errors in proportion.", "The states at the Fermi level are averaged over about 0.1 eV.", "A label such as Cu1 counts that element's sites, in the structure's order.", "The formation energy is relative to ω-Ti (lower in r²SCAN than its usual form), fcc Cu and hcp Zn.", "Our list of phases has no other structure of this formula, so none was compared."], "values": {"formation_energy_eV_per_atom": -0.141, "energy_above_hull_meV_per_atom": 48, "cohesive_energy_eV_per_atom": 3.4, "band_gap_eV": 0.0, "states_at_fermi_level_per_eV_per_atom": 0.39, "unenhanced_sommerfeld_coefficient_mJ_per_K2_per_mol_of_atoms": 0.92, "density_g_per_cm3": 7.61, "volume_Å3_per_atom": 13.24, "magnetic_order": "none", "dimensions_of_bonding": 3, "is_polar": false, "nearest_neighbours_Å": {"Cu–Cu": 2.44, "Cu–Zn": 2.51, "Ti–Cu": 2.52}, "neighbours": {"Ti": "7 Cu (1 at 2.52, 3 at 2.57 and 3 at 2.62 Å) and 7 Zn (1 at 2.78, 3 at 2.93 and 3 at 2.96 Å)", "Cu1": "1 Cu at 2.44 Å, 7 Zn (3 at 2.51, 1 at 2.69 and 3 at 3.00 Å) and 3 Ti at 2.62 Å", "Cu2": "4 Zn (1 at 2.52 and 3 at 2.56 Å), 4 Ti (1 at 2.52 and 3 at 2.57 Å) and 3 Cu at 2.93 Å", "Zn1": "8 Cu (6 at 2.56 and 2 at 2.69 Å) and 6 Ti at 2.96 Å", "Zn2": "7 Cu (3 at 2.51, 1 at 2.52 and 3 at 3.00 Å), 3 Zn at 2.67 Å and 4 Ti (1 at 2.78 and 3 at 2.93 Å)"}, "lowest_mixture_of_other_formulas": [{"formula": "TiCu2Zn", "space_group": "Fm-3m", "share_of_atoms": 0.622, "formation_energy_eV_per_atom": -0.19, "structure_is_from": "the Materials Project"}, {"formula": "TiZn2", "space_group": "P6_3/mmc", "share_of_atoms": 0.2, "formation_energy_eV_per_atom": -0.29, "structure_is_from": "the Materials Project"}, {"formula": "Cu3Zn", "space_group": "Pm-3m", "share_of_atoms": 0.178, "formation_energy_eV_per_atom": -0.076, "structure_is_by_analogy": true}], "energy_above_that_mixture_meV_per_atom": 48}, "structure": {"cell": {"a": 4.194, "c": 7.82}, "sites": [["Ti", "2d", "1/3", "2/3", 0.2166], ["Cu", "2c", 0, 0, 0.3443], ["Cu", "2d", "1/3", "2/3", 0.8942], ["Zn", "1a", 0, 0, 0], ["Zn", "2d", "1/3", "2/3", 0.5718]], "relaxed_in": "r²SCAN", "before_relaxation": {"source": "a calculated one from the Alexandria database", "space_group": "P-3m1", "cell": {"a": 4.245, "c": 7.914}, "sites": [["Ti", "2d", "1/3", "2/3", 0.2159], ["Cu", "2c", 0, 0, 0.3427], ["Cu", "2d", "1/3", "2/3", 0.8931], ["Zn", "1a", 0, 0, 0], ["Zn", "2d", "1/3", "2/3", 0.5712]]}}, "notes_on_the_results": {"notes": ["No lower state came from starting with parallel or opposed spins."]}, "run_times": {"relaxation_and_ground_state": ["The learned potential PET-MAD, first guess at the structure, which DFT may not use (9 atoms): 12 s on 4 vCPUs (AMD EPYC).", "r²SCAN single point, 9 runs (9 atoms): from 7 s (375 k-points, light settings) to 21 s (375 k-points, spin-polarised, light settings) on 4 vCPUs (AMD EPYC), summing to 1.8 min.", "r²SCAN single point, 4 runs (18 atoms, spin-polarised, light settings): from 11 s (225 k-points) to 25 s (250 k-points) on 16 vCPUs (AMD EPYC), summing to 72 s.", "r²SCAN relaxation (9 atoms, 375 k-points, 5 steps): 9 s on 16 vCPUs (AMD EPYC).", "r²SCAN single point with band energies (9 atoms, 450 k-points, bands at 202 k-points): 8 s on 16 vCPUs (AMD EPYC).", "Together these used 32 vCPU-minutes."]}}